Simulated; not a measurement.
{"formula": "MgNiSi", "space_group": "P4/nmm", "property": "band gap", "method": {"name": "HSE06, without phonons or spin–orbit coupling", "program": "dft", "known_error": "In our tests HSE06 closed several narrow gaps, of up to 0.3 eV, and an optical one of 0.75 eV. A zero can also be false where the real crystal has a lower symmetry."}, "caution": "The crystal's structure or ground state is in some doubt; see the notes after the results.", "values": {"band_gap_eV": 0.0}, "structure": {"origin_choice": 2, "cell": {"a": 3.854, "c": 6.007}, "sites": [["Mg", "2c", 0.25, 0.25, 0.3272], ["Ni", "2a", 0.75, 0.25, 0], ["Si", "2c", 0.25, 0.25, 0.7875]], "relaxed_in": "r²SCAN", "starting_structure": "a calculated one from the Alexandria database"}, "ground_state": {"method": "r²SCAN", "program": "dft", "energy_above_hull_meV_per_atom": 45, "band_gap_eV": 0.0, "magnetic_order": "none"}, "notes_on_the_results": {"notes": ["The remaining notes are on the crystal's structure and ground state.", "The crystal lies 45 meV per atom above another structure of this formula, one built by analogy with a form of MgNiGe, in space group Pnma."]}, "run_times": {"this_property": ["HSE06 single point with band energies (6 atoms, 245 k-points, bands at 8 k-points): 15 s on 16 vCPUs (AMD EPYC)."]}}